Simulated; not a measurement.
{"formula": "CaAgSn2S4", "space_group": "P2/m", "property": "electric field gradients and quadrupole couplings", "method": {"name": "r²SCAN", "program": "dft", "known_error": "In our tests on 74 crystals, 83 quadrupole couplings of various elements lay typically 10% from the measured ones, and within 25% four times in five, though small ones can be far off."}, "notes": ["The gradients are for atoms at rest. Vzz is the tensor's principal value of largest size. A coupling is the size of eQVzz/h, for the isotope's tabulated quadrupole moment Q (Stone, IAEA, INDC(NDS)-0833, 2021). A site's number counts its element's sites in the structure's order.", "Spin–orbit coupling is left out, which can move the gradients at and beside Sn. In our tests it moved some heavy elements' by next to nothing, and Bi's in Bi₂Se₃ by over half."], "caution": "Some of these results are doubtful; see the notes after them.", "structure": {"cell": {"a": 6.877, "b": 3.959, "c": 6.981, "beta": 109.27}, "sites": [["Ag", "1a", 0, 0, 0], ["Ca", "1e", 0.5, 0.5, 0], ["Sn", "1f", 0, 0.5, 0.5], ["Sn", "1g", 0.5, 0, 0.5], ["S", "2m", 0.2595, 0, 0.7519], ["S", "2n", 0.2548, 0.5, 0.2508]], "relaxed_in": "r²SCAN", "starting_structure": "a calculated one from the Alexandria database"}, "values": {"sites": {"Ag": {"Vzz_1e21_V_per_m2": 0.82, "asymmetry": 0.6}, "Ca": {"Vzz_1e21_V_per_m2": 0.47, "asymmetry": 0.25, "isotope": "43Ca", "quadrupole_coupling_size_MHz": 0.46, "highest_NQR_line_MHz": 0.098}, "Sn1": {"Vzz_1e21_V_per_m2": 0.39, "asymmetry": 0.66}, "Sn2": {"Vzz_1e21_V_per_m2": 1.08, "asymmetry": 0.69}, "S1": {"Vzz_1e21_V_per_m2": 6.06, "asymmetry": 0.28, "Vzz_axis": "along its bonds to Ag and Sn", "isotope": "33S", "quadrupole_coupling_size_MHz": 10.2, "highest_NQR_line_MHz": 5.15}, "S2": {"Vzz_1e21_V_per_m2": -6.34, "asymmetry": 0.13, "Vzz_axis": "along its bonds to Ca and Sn", "isotope": "33S", "quadrupole_coupling_size_MHz": 10.6, "highest_NQR_line_MHz": 5.33}}}, "ground_state": {"method": "r²SCAN", "program": "dft", "energy_above_hull_meV_per_atom": 96, "magnetic_order": "none"}, "notes_on_the_results": {"notes": ["By Löwdin's projections, S1's p orbital along the axis of Vzz holds 1.53 electrons, and the two across it 1.62 each on average; S2's p orbital along the axis of Vzz holds 1.64 electrons, and the two across it 1.55 each on average. These counts move charge from anions to cations, so they compare only between sites with like neighbours, and to about 0.03 electron. In our tests an imbalance of under 0.2 electron followed the gradient poorly.", "At Ag, Ca, Sn1 and Sn2, a coarser mesh of k-points may change the gradient by up to a quarter, or by 0.04 × 10²¹ V/m² where it is small."]}, "run_times": {"this_property": ["r²SCAN single point with electric field gradients, 2 runs (8 atoms): 13 s (1,008 k-points) and 25 s (2,200 k-points) on 16 vCPUs (AMD EPYC).", "r²SCAN single point (8 atoms, 480 k-points): 11 s on 16 vCPUs (AMD EPYC).", "Together these used 13 vCPU-minutes."]}}